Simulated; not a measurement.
{"formula": "Nb21S8", "space_group": "I4/m", "property": "core-level shift in X-ray photoemission", "of": {"line": "S 2p", "reference": "2H-TaS₂, in space group 194"}, "method": {"name": "r²SCAN without spin–orbit coupling, with a core electron lifted to the Fermi level on one atom in a supercell of 87 atoms, and the valence electrons relaxed (ΔSCF). Our own script subtracts the reference crystal's result", "program": "VASP 6.6.1", "known_error": "In our tests on 43 lines of metals it missed the measured shifts by 0.3 eV on average, and Pd's and Pt's in intermetallics were about 0.6 too high."}, "notes": ["The sites of S are numbered as the structure lists them, and a value without a site is the mean over its atoms.", "A positive shift is a higher binding energy than the reference's. The initial-state part is from the level's depth in the ground state, and the screening part is positive where the hole is screened less well than in the reference. Satellites, vibrations and surfaces are left out.", "The level's depth is from the crystal's own cell, and the screening part from two runs of the supercell with the same settings, with the hole and without. There the hole's atom is a species of its own, and the others may have softer PAW files.", "The reference was calculated at its measured structure."], "values": {"binding_energy_from_the_fermi_level_eV": 163.67, "binding_energy_shift_eV": 2.86, "initial_state_part_eV": 2.71, "screening_part_eV": 0.15, "binding_energy_from_the_fermi_level_by_site_eV": {"S1": 163.66, "S2": 163.68}, "binding_energy_shift_by_site_eV": {"S1": 2.85, "S2": 2.87}, "initial_state_part_by_site_eV": {"S1": 2.67, "S2": 2.75}, "screening_part_by_site_eV": {"S1": 0.18, "S2": 0.12}, "counted_from": "the Fermi level", "reference_counted_from": "the Fermi level"}, "structure": {"cell": {"a": 16.84, "c": 3.369}, "sites": [["Nb", "2a", 0, 0, 0], ["Nb", "8h", 0.0198, 0.2775, 0], ["Nb", "8h", 0.0816, 0.5497, 0], ["Nb", "8h", 0.1852, 0.3838, 0], ["Nb", "8h", 0.1909, 0.8015, 0], ["Nb", "8h", 0.3656, 0.4516, 0], ["S", "8h", 0.0643, 0.1371, 0], ["S", "8h", 0.2129, 0.6356, 0]], "relaxed_in": "r²SCAN", "starting_structure": "a calculated one from the Materials Project"}, "ground_state": {"method": "r²SCAN", "program": "our DFT code", "energy_above_hull_meV_per_atom": 7, "magnetic_order": "none"}, "run_times": {"this_property": ["VASP, r²SCAN ground state with its core levels, 2 runs: 26 s (6 atoms, 900 k-points) and 21 min (29 atoms, 270 k-points) on 16 vCPUs.", "VASP, r²SCAN ΔSCF core-level binding energy from a ground state and a core-hole run, 3 runs: from 13 min (54 atoms, 48 k-points) to 54 min (87 atoms, 3×3×3 k-mesh) on 16 vCPUs, summing to 97 min.", "Together these used 32 vCPU-hours.", "Its runs, timed or not, include those on its reference."]}}